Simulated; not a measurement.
{"film": "amorphous In₂O₃ (in cells of 150 atoms)", "defect": "one added H", "series": "Added H atoms in amorphous In₂O₃ (in cells of 150 atoms), from site to site", "method": "Plane-wave PAW DFT in our DFT code, at the one k-point (¼, ¼, ¼) and at the film's own fixed lattice. r²SCAN found the structures, with the middle of a smooth cutoff at 330 eV in the searches and then at 540 eV. HSE06, DD-PBE0 and HISS are single points at those structures, at 510 eV. DD-PBE0 has 1/ε∞ = 0.238 of exact exchange, by the film's calculated ε∞, and HISS is a double range-separated hybrid. An even number of electrons was relaxed without spin, and then tested for a lower magnetic state in r²SCAN, but in the hybrids only at saddles with a narrow gap. \"HSE06, relaxed\" is no single point, but has each structure converged again in HSE06. At each charge DFT relaxed starting structures about the site, and for a full shell that stayed there a learned potential proposed more. The lowest form at the site was taken, which needn't be the lowest in the cell. Where hops were searched, it then settled, step by step, into any lower minimum that it reaches with its electrons kept, either over less than 0.2 eV or, if that minimum is no hop away, by a way no higher than its lowest hop. Values are for the settled form unless they say otherwise. H was searched throughout one sphere, of radius 3.5 Å about an O, so its forms lie at different places. At +1 it's a hydroxyl. At −1 it was searched as H⁻ on metal, and separately as a hydroxyl beside two electrons that metals trap within 4.2 Å of the H, and a level takes the lower of those in each method unless it says otherwise. That second search mostly began by drawing two metals together as the O between them made way, or by making room for a lone pair on any Sn, Sb or Ge. It had no learned potential, hops or settling, so how fast its form arises is unknown, and charge 0 wasn't started from it. A hop moves an O or H by over 1.5 Å to another site, or changes what an H is bonded to. It keeps any trapped electrons at every minimum and saddle on its way, and in r²SCAN has a barrier back of at least 0.15 eV. Its barrier is r²SCAN's highest saddle over the start, with no zero-point energy or correction for images. Where it has several, those within 0.1 eV of that one were tested too, and some lower ones, as where its prefactor is large. Its rate adds the waiting time over any of them that lengthens the wait by a quarter or more in some method. An untested one may still be the slowest. A rate is along that one way, and counts no time in any minimum but the start. A hop's end may fall further. A single hop may be undone, so these aren't the activation energies of diffusion. Climbing-image nudged elastic bands (NEBs) ran towards the likeliest neighbouring minima. A saddle was sought at each hump, and any that converged was relaxed down both sides, until saddles, or NEBs with no hump, joined the two ends, or a few rounds had run. The lowest hops found are given, with each sort of end in turn. Rates are from harmonic transition-state theory with quantum modes and no thermal expansion, times Skodje and Truhlar's tunnelling factor for a parabolic barrier. A prefactor is one saddle's rate divided by exp(−barrier/kT), so it includes the zero-point energy, which the barrier leaves out. Every method's rate has r²SCAN's prefactor, in which any other mode within 15 cm⁻¹ of zero counts as 15. The modes are the whole cell's, at the lower cutoff. Structures and charges are r²SCAN's. A metal counts as bonded to O and to H within 2.65 and 2.45 Å for In. A bond to O is broken or made if it passes that by 0.15 Å on both sides. Coordinates are in Å from the O, the vacant site, the H or the middle of two H.", "film's_making": "The film is modelled by 6 cubic and periodic cells of 150 atoms, with no surface and no hydrogen of their own. They're fully oxidised (In at +3), so no cation dopes them, and they have no carriers. A learned potential cooled each from a melt, at 30 K/ps from 1,900 to 700 K, at no pressure. 6 more of this film's cells were dropped for beginning to crystallise. r²SCAN relaxed the cells to zero pressure, though a cube keeps a shear stress, mostly of 1 to 2 GPa, and aged them: it put a vacancy (neutral, and +2) or a proton at each O, or a hydride beside each metal atom, relaxed, undid that and relaxed again, and kept forms that were over 0.04 eV lower with no O–O or metal–metal bond. A wider search can still find lower ones. A sputtered or ALD film isn't made so, and its structure may differ.", "known_errors": "A random sample of defects was repeated, across some tens of amorphous oxides of In or Sn with various other cations. At the same structures, 55 r²SCAN barriers differed in VASP by 0.04 eV (root mean square; 5% of their mean). Against the RPA at the same structures, 227 barriers differed by 14% of their mean in r²SCAN, 8% in HSE06, 7% in DD-PBE0 and 18% in HISS (root mean squares). On average r²SCAN's were 7% lower, and HISS's 7% higher. The following tests are of the same methods in amorphous In–Ga–Zn oxides, and not in this film. At 34 sites r²SCAN's search was repeated with twice the effort and another seed. Of their 50 lowest barriers, 37 stayed within 0.05 eV. The rest moved by a median of 24%, and three several-fold, mostly as the defect began in another form. At the full cutoff and with opposite finite differences, 12 hops' r²SCAN prefactors moved by 0.08 of a decade (root mean square; 20%), but the harmonic approximation itself wasn't tested. Converged again in cells eight times as large, in r²SCAN at the lower cutoff, 61 barriers moved by 0.10 eV (root mean square; 12% of their mean), and most where the defect rearranges the film widely. Nine more had saddles whose filled level lay over r²SCAN's conduction edge or within 0.3 eV of it, and at least four of those ionised. Even with their electrons kept at the defect, the nine fell by 25% on average (17% in HSE06 at those structures), and two by over 75%. ", "lab_check": "Nothing that this method gives for defects in this film has been checked against measurements. Against six measured amorphous oxides with Sn or Mg, HSE06's gaps were on average 31% too narrow, and HISS's and DD-PBE0's 12 and 15% off (root mean squares). What follows is of the same method in oxides of In, Ga and Zn alone. We found no measurement of single hops in a film, or of H⁻'s, so only H⁺'s long-range diffusion was tested. For H⁺ in crystalline In₂O₃, HSE06's diffusivity at 450 °C was 6 times the measured one, within our bar of 30 times, but its activation energy was 44% (0.21 eV) too high, which misses our bar of 25%. In amorphous InGaZnO₄, HSE06's diffusivity (a geometric mean of eight cells) was off from four measured ones by a factor of 12 (from the logarithms' root mean square), within the bar of 30, being about 12 times too low at 100 °C and 19 times too high at 400. Its activation energy was 54% (0.44 eV) over the slope through those four, which misses the bar of 25%, and the other methods' were 46 to 68% over. The search was widened after the first comparison, in which HSE06 had a factor of 14 and 61%. The four are from one study, by way of a later paper's figure, of films rich in H whose ratio we took to be 1:1:1, and don't lie on one line: deuterium's slope up to 200 °C is 0.89 eV, and H's from 300 °C is 1.29. In crystalline ZnO, where we set no bar as measured slopes disagree, HSE06's diffusivity at 300 °C was about 85 times two measured ones, which traps may lower. Models of films' anneals and transistors' drift that were built on like calculations have missed their tests against measurements.", "cell": {"atoms": "In60 O90", "side_Å": 12.55, "film's_density_g/cm³": 7.01}, "site": "cell 3, site 71, an O that was chosen at random, apart from its cell's others", "charges": [{"charge": "+1", "start": {"hydrogen_is": "a hydroxyl", "hydrogen": [{"nearest_O_Å": 0.969, "next_O_Å": 2.31, "between_those_O_Å": 2.64, "nearest_O's_metals": "In at 2.16 Å (5 O), In at 2.20 Å (5 O), In at 2.56 Å (6 O)", "Bader_charge_e": 0.56}]}, "search": "17 relaxations at neighbouring places, 18 NEBs and 16 saddles", "hops": [{"hop": "the proton moves to another O", "saddles_on_the_way": 1, "H_moves_Å": [1.14], "film's_change": {"furthest_move": "O by 0.61 Å", "move_over_0.5_Å": "1 O", "bonds_broken": "2 In–O", "bonds_made": "1 In–O"}, "saddle": {"its_unstable_mode_moves_most": "H", "hydrogen": [{"nearest_O_Å": 1.208, "next_O_Å": 1.29, "between_those_O_Å": 2.5, "nearest_O's_metals": "In at 2.12 Å (5 O), In at 2.12 Å (6 O), In at 2.58 Å (6 O)", "Bader_charge_e": 0.61}], "atoms_within_3.5_Å_of_the_moving_H_xyz": "H 0.00 0.00 0.00; O 0.28 0.03 -1.18; O -0.40 -0.01 1.23; In -1.39 1.29 -1.53; In 0.47 -1.97 1.50; O 2.13 -1.37 0.42; O -0.81 -2.54 -0.11; O -0.83 2.53 0.57; O -2.74 -0.21 -0.67; In 2.22 0.73 -1.64; In -2.53 -0.11 1.50; In 0.29 1.92 2.24; In 0.16 -2.42 -1.99; O 2.33 1.44 2.15", "imaginary_wavenumber_cm⁻¹": 1061}, "end": {"hydrogen_is": "a hydroxyl", "hydrogen": [{"nearest_O_Å": 0.986, "next_O_Å": 1.98, "between_those_O_Å": 2.9, "nearest_O's_metals": "In at 2.14 Å (5 O), In at 2.16 Å (6 O), In at 2.61 Å (6 O)", "Bader_charge_e": 0.62}]}, "end_over_the_start_eV": {"r²SCAN": 0.42, "HSE06": 0.36, "DD-PBE0": 0.36, "HISS": 0.33, "HSE06, relaxed": 0.35}, "barrier_eV": {"r²SCAN": 0.59, "HSE06": 0.6, "DD-PBE0": 0.6, "HISS": 0.67, "HSE06, relaxed": 0.59}, "barrier's_range_across_methods": {"eV": 0.09, "percent_of_their_mean": 14}, "repeats": [{"method": "Exact exchange with RPA correlation in our DFT code, on r²SCAN's orbitals, with a screening cutoff of 200 eV and at the same k-point and structures. The program warns of so coarse a mesh, but in one InGaZnO₄ cell a 2×2×2 one moved a level and two barriers by under 0.01 eV (about 1% of a barrier).", "barrier_eV": 0.68}], "zero-point_change_eV": -0.12, "rates": {"100 °C": {"prefactor_THz": 110.0, "log10_of_the_rate_per_second": {"r²SCAN": 6.0, "HSE06": 6.0, "DD-PBE0": 6.0, "HISS": 4.9, "HSE06, relaxed": 6.1}, "range_in_decades": 1.2, "H's_rate_over_D's": 4.1}, "250 °C": {"prefactor_THz": 32.0, "log10_of_the_rate_per_second": {"r²SCAN": 7.8, "HSE06": 7.8, "DD-PBE0": 7.8, "HISS": 7.0, "HSE06, relaxed": 7.9}, "range_in_decades": 0.8, "H's_rate_over_D's": 2.9}, "400 °C": {"prefactor_THz": 17.0, "log10_of_the_rate_per_second": {"r²SCAN": 8.8, "HSE06": 8.8, "DD-PBE0": 8.8, "HISS": 8.2, "HSE06, relaxed": 8.8}, "range_in_decades": 0.7, "H's_rate_over_D's": 2.4}}}, {"hop": "the proton moves to another O", "saddles_on_the_way": 1, "H_moves_Å": [1.68], "film's_change": {"furthest_move": "In by 0.74 Å", "move_over_0.5_Å": "1 In and 1 O", "bonds_broken": "4 In–O", "bonds_made": "2 In–O"}, "saddle": {"its_unstable_mode_moves_most": "H", "hydrogen": [{"nearest_O_Å": 1.198, "next_O_Å": 1.23, "between_those_O_Å": 2.38, "nearest_O's_metals": "In at 2.13 Å (6 O), In at 2.16 Å (5 O), In at 2.34 Å (5 O)", "Bader_charge_e": 0.59}], "atoms_within_3.5_Å_of_the_moving_H_xyz": "H 0.00 0.00 0.00; O 0.04 -1.13 -0.39; O 0.15 0.93 0.79; In 1.48 -0.65 1.38; O -1.95 0.86 -0.92; In -1.86 1.05 1.33; In -2.08 -1.35 -0.78; O 1.20 1.10 -2.12; In -0.33 2.30 -1.32; In 1.06 -1.24 -2.26; O 2.99 -0.01 0.14; O -2.91 -0.76 1.11", "imaginary_wavenumber_cm⁻¹": 813}, "end": {"hydrogen_is": "a hydroxyl", "hydrogen": [{"nearest_O_Å": 0.977, "next_O_Å": 2.05, "between_those_O_Å": 2.73, "nearest_O's_metals": "In at 2.20 Å (6 O), In at 2.27 Å (5 O), In at 2.31 Å (5 O)", "Bader_charge_e": 0.59}]}, "end_over_the_start_eV": {"r²SCAN": 0.44, "HSE06": 0.31, "DD-PBE0": 0.33, "HISS": 0.21, "HSE06, relaxed": 0.31}, "barrier_eV": {"r²SCAN": 0.83, "HSE06": 0.7, "DD-PBE0": 0.72, "HISS": 0.65, "HSE06, relaxed": 0.7}, "barrier's_range_across_methods": {"eV": 0.18, "percent_of_their_mean": 24}, "zero-point_change_eV": -0.07, "rates": {"100 °C": {"prefactor_THz": 46.0, "log10_of_the_rate_per_second": {"r²SCAN": 2.4, "HSE06": 4.2, "DD-PBE0": 3.9, "HISS": 4.8, "HSE06, relaxed": 4.3}, "range_in_decades": 2.4, "H's_rate_over_D's": 4.3}, "250 °C": {"prefactor_THz": 17.0, "log10_of_the_rate_per_second": {"r²SCAN": 5.2, "HSE06": 6.5, "DD-PBE0": 6.3, "HISS": 6.9, "HSE06, relaxed": 6.5}, "range_in_decades": 1.7, "H's_rate_over_D's": 2.9}, "400 °C": {"prefactor_THz": 10.0, "log10_of_the_rate_per_second": {"r²SCAN": 6.8, "HSE06": 7.8, "DD-PBE0": 7.6, "HISS": 8.1, "HSE06, relaxed": 7.8}, "range_in_decades": 1.3, "H's_rate_over_D's": 2.3}}}, {"hop": "the proton moves to another O", "saddles_on_the_way": 1, "H_moves_Å": [1.98], "film's_change": {"furthest_move": "O by 0.60 Å", "move_over_0.5_Å": "1 O", "bonds_broken": "1 In–O", "bonds_made": "1 In–O"}, "saddle": {"its_unstable_mode_moves_most": "H", "hydrogen": [{"nearest_O_Å": 1.228, "next_O_Å": 1.28, "between_those_O_Å": 2.44, "nearest_O's_metals": "In at 2.17 Å (5 O), In at 2.24 Å (5 O), In at 2.24 Å (5 O)", "Bader_charge_e": 0.59}], "atoms_within_3.5_Å_of_the_moving_H_xyz": "H 0.00 0.00 0.00; O -1.02 0.24 0.65; O 1.03 -0.71 -0.27; In -0.35 -1.89 0.82; O -0.39 0.18 -2.66; In -0.41 2.20 1.54; O 1.64 1.77 1.36; In 2.72 -0.06 0.90; O -1.55 -2.26 -0.84; In 1.56 0.92 -2.43; O -1.50 2.72 -0.19; O -0.26 -1.39 2.90; In -3.18 0.09 0.75; O 2.91 1.34 -0.90; In -2.03 1.44 -2.25", "imaginary_wavenumber_cm⁻¹": 1297}, "end": {"hydrogen_is": "a hydroxyl", "hydrogen": [{"nearest_O_Å": 0.983, "next_O_Å": 1.9, "between_those_O_Å": 2.84, "nearest_O's_metals": "In at 2.15 Å (5 O), In at 2.23 Å (6 O), In at 2.40 Å (6 O)", "Bader_charge_e": 0.59}]}, "end_over_the_start_eV": {"r²SCAN": 0.29, "HSE06": 0.26, "DD-PBE0": 0.26, "HISS": 0.24, "HSE06, relaxed": 0.26}, "barrier_eV": {"r²SCAN": 1.02, "HSE06": 1.05, "DD-PBE0": 1.05, "HISS": 1.14, "HSE06, relaxed": 1.04}, "barrier's_range_across_methods": {"eV": 0.12, "percent_of_their_mean": 12}, "zero-point_change_eV": -0.13, "rates": {"100 °C": {"prefactor_THz": 1700.0, "log10_of_the_rate_per_second": {"r²SCAN": 1.5, "HSE06": 1.1, "DD-PBE0": 1.1, "HISS": -0.2, "HSE06, relaxed": 1.1}, "range_in_decades": 1.7, "H's_rate_over_D's": 8.5}, "250 °C": {"prefactor_THz": 260.0, "log10_of_the_rate_per_second": {"r²SCAN": 4.6, "HSE06": 4.3, "DD-PBE0": 4.3, "HISS": 3.4, "HSE06, relaxed": 4.4}, "range_in_decades": 1.2, "H's_rate_over_D's": 3.8}, "400 °C": {"prefactor_THz": 110.0, "log10_of_the_rate_per_second": {"r²SCAN": 6.4, "HSE06": 6.2, "DD-PBE0": 6.2, "HISS": 5.5, "HSE06, relaxed": 6.3}, "range_in_decades": 0.9, "H's_rate_over_D's": 2.7}}}]}, {"charge": "−1", "start": {"hydrogen_is": "H on metal", "hydrogen": [{"nearest_O_Å": 2.468, "its_metals": "In at 1.94 Å (5 O), In at 2.06 Å (6 O)", "Bader_charge_e": -0.47}]}, "search": "22 relaxations at neighbouring places, 11 NEBs and 18 saddles", "ionising": "It can give electrons to the conduction band, as it becomes a hydroxyl. In r²SCAN the lowest such way found has its top 0.85 eV over the start. That is only an upper bound, and has no rate, since the band lies well over its true edge at this k-point. That way is lower than any hop that was found at this charge, so in r²SCAN it would probably ionise first.", "hops": [{"hop": "H moves among the metals", "saddles_on_the_way": 1, "H_moves_Å": [2.81], "film's_change": {"furthest_move": "O by 1.45 Å", "move_over_0.5_Å": "1 O", "bonds_broken": "1 In–O", "bonds_made": "1 In–O"}, "saddle": {"its_unstable_mode_moves_most": "H", "hydrogen": [{"nearest_O_Å": 2.326, "its_metals": "In at 1.97 Å (5 O), In at 2.25 Å (5 O)", "Bader_charge_e": -0.41}], "atoms_within_3.5_Å_of_the_moving_H_xyz": "H 0.00 0.00 0.00; In -0.64 -1.54 -1.04; In 0.97 1.98 0.46; O -0.25 1.91 -1.31; O 2.00 0.16 1.35; O 0.28 -2.49 0.75; O -2.50 -0.50 -0.64; O -1.03 -0.35 2.60; O -0.14 -0.58 -2.94; In -2.67 0.26 1.49; In 2.26 -2.07 0.25; In -2.27 1.51 -1.52; In 0.91 0.19 3.16; O 1.40 -2.47 -1.68; In 0.81 1.50 -3.00", "imaginary_wavenumber_cm⁻¹": 131}, "end": {"hydrogen_is": "H on metal", "hydrogen": [{"nearest_O_Å": 2.496, "its_metals": "In at 1.79 Å (5 O), In at 2.42 Å (6 O)", "Bader_charge_e": -0.42}]}, "end_over_the_start_eV": {"r²SCAN": 0.39, "HSE06": 0.42, "DD-PBE0": 0.41, "HISS": 0.45, "HSE06, relaxed": 0.41}, "barrier_eV": {"r²SCAN": 1.01, "HSE06": 1.05, "DD-PBE0": 1.04, "HISS": 1.14, "HSE06, relaxed": 1.04}, "barrier's_range_across_methods": {"eV": 0.13, "percent_of_their_mean": 12}, "repeats": [{"method": "Exact exchange with RPA correlation in our DFT code, on r²SCAN's orbitals, with a screening cutoff of 200 eV and at the same k-point and structures. The program warns of so coarse a mesh, but in one InGaZnO₄ cell a 2×2×2 one moved a level and two barriers by under 0.01 eV (about 1% of a barrier).", "barrier_eV": 1.07}], "zero-point_change_eV": -0.05, "rates": {"100 °C": {"prefactor_THz": 30.0, "log10_of_the_rate_per_second": {"HSE06": -0.6, "DD-PBE0": -0.6, "HISS": -1.9, "HSE06, relaxed": -0.6}, "range_in_decades": 1.4, "H's_rate_over_D's": 1.3}, "250 °C": {"prefactor_THz": 23.0, "log10_of_the_rate_per_second": {"HSE06": 3.3, "DD-PBE0": 3.3, "HISS": 2.4, "HSE06, relaxed": 3.4}, "range_in_decades": 1.0, "H's_rate_over_D's": 1.2}, "400 °C": {"prefactor_THz": 20.0, "log10_of_the_rate_per_second": {"HSE06": 5.5, "DD-PBE0": 5.5, "HISS": 4.8, "HSE06, relaxed": 5.5}, "range_in_decades": 0.8, "H's_rate_over_D's": 1.2}}, "notes": ["At the saddle, in r²SCAN, the highest filled level lies over the conduction edge or within 0.3 eV of it, so in a larger cell the band may take its electrons."]}, {"hop": "H moves among the metals", "saddles_on_the_way": 1, "H_moves_Å": [3.4], "film's_change": {"furthest_move": "O by 1.25 Å", "move_over_0.5_Å": "2 O", "bonds_broken": "3 In–O", "bonds_made": "3 In–O"}, "saddle": {"its_unstable_mode_moves_most": "H", "hydrogen": [{"nearest_O_Å": 2.205, "its_metals": "In at 1.92 Å (6 O), In at 2.34 Å (6 O)", "Bader_charge_e": -0.41}], "atoms_within_3.5_Å_of_the_moving_H_xyz": "H 0.00 0.00 0.00; In 1.01 1.32 0.96; O -0.56 2.11 -0.31; O 0.54 -2.21 -0.34; In -1.11 -1.54 -1.38; O -1.96 -1.21 0.67; O 1.27 -1.01 1.92; In -2.11 1.17 0.79; O 2.63 0.63 -0.26; In -0.43 -2.21 1.78; O -1.52 0.28 -2.48; In 2.49 -1.60 0.21; O -0.58 1.85 2.41; In -0.52 2.13 -2.40", "imaginary_wavenumber_cm⁻¹": 227}, "end": {"hydrogen_is": "H on metal", "hydrogen": [{"nearest_O_Å": 2.452, "its_metals": "In at 1.86 Å (5 O), In at 2.15 Å (6 O)", "Bader_charge_e": -0.48}]}, "end_over_the_start_eV": {"r²SCAN": 0.53, "HSE06": 0.5, "DD-PBE0": 0.51, "HISS": 0.49, "HSE06, relaxed": 0.51}, "barrier_eV": {"r²SCAN": 1.34, "HSE06": 1.38, "DD-PBE0": 1.38, "HISS": 1.52, "HSE06, relaxed": 1.38}, "barrier's_range_across_methods": {"eV": 0.18, "percent_of_their_mean": 13}, "zero-point_change_eV": -0.04, "rates": {"100 °C": {"prefactor_THz": 53.0, "log10_of_the_rate_per_second": {"HSE06": -4.9, "DD-PBE0": -4.9, "HISS": -6.8, "HSE06, relaxed": -4.9}, "range_in_decades": 1.9, "H's_rate_over_D's": 1.3}, "250 °C": {"prefactor_THz": 46.0, "log10_of_the_rate_per_second": {"HSE06": 0.3, "DD-PBE0": 0.4, "HISS": -1.0, "HSE06, relaxed": 0.4}, "range_in_decades": 1.3, "H's_rate_over_D's": 1.2}, "400 °C": {"prefactor_THz": 43.0, "log10_of_the_rate_per_second": {"HSE06": 3.3, "DD-PBE0": 3.3, "HISS": 2.3, "HSE06, relaxed": 3.3}, "range_in_decades": 1.0, "H's_rate_over_D's": 1.2}}, "notes": ["At the saddle, in r²SCAN, the highest filled level lies over the conduction edge or within 0.3 eV of it, so in a larger cell the band may take its electrons."]}]}], "note_on_the_runs": "A run of rough relaxations has up to four, with the time of all and the steps of the longest.", "run_times": ["rough r²SCAN relaxations of a search, in our DFT code, 11 runs (151 atoms): 130 to 1,069 s each on 4 vCPUs (AMD EPYC, Intel Xeon).", "rough r²SCAN bands, with their saddles and descents, in our DFT code, 29 runs (151 atoms): 163 to 5,703 s each on 4 vCPUs (AMD EPYC, Intel Xeon).", "r²SCAN saddle search and single point, in our DFT code, 6 runs (151 atoms): 188 to 568 s each on 8 vCPUs (AMD EPYC, Intel Xeon).", "single points in HSE06, DD-PBE0, HISS, with the search for lower states, in our DFT code, 8 runs (151 atoms): 515 to 1,970 s each on 16 vCPUs (AMD EPYC, Intel Xeon).", "HSE06 saddle search and single point, in our DFT code, 5 runs (151 atoms): 542 to 780 s each on 16 vCPUs (AMD EPYC).", "r²SCAN relaxation and single point, in our DFT code, 5 runs (151 atoms): 152 to 361 s each on 8 vCPUs (AMD EPYC, Intel Xeon).", "HSE06 relaxation and single point, in our DFT code, 5 runs (151 atoms): 324 to 1,328 s each on 16 vCPUs (AMD EPYC).", "the whole cell's rough r²SCAN force constants, by finite differences, in our DFT code, 7 runs (151 atoms): 149 to 206 s each on one H100.", "single point with r²SCAN, then the RPA, in our DFT code, 4 runs (151 atoms): 74 to 83 s each on one H100.", "single points in HSE06, DD-PBE0, HISS, with the search for lower states, in our DFT code, 2 runs (151 atoms): 1,177 to 2,407 s each on 32 vCPUs (AMD EPYC, Intel Xeon)."]}